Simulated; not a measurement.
{"formula": "Ta6WMo5", "space_group": "Immm", "property": "plasma frequency and Fermi velocity", "method": {"name": "r²SCAN", "program": "The DFT code and BoltzTraP2 26.3.1", "known_error": "In our tests on 28 metals, its plasma frequencies missed the measured ones by 13% in the median and were mostly too high, most of all in the magnets Fe and FeSn, at 1.7 and 2.6 times the measured."}, "notes": ["BoltzTraP2 interpolated the bands from 9786 irreducible k-points. The sums over the Fermi surface are at 300 K, without spin–orbit coupling. The plasma frequency is Drude's, unscreened. All electrons are taken to have one mean free path λ, which isn't calculated. Correlations that make electrons heavier are left out."], "values": {"plasma_frequency_eV": 7.49, "rms_fermi_velocity_1e5_m_per_s": 7.7, "resistivity_times_mean_free_path_1e-16_ohm_m2": 7.35, "lowest_plasma_frequency_eV": 7.05, "highest_plasma_frequency_eV": 7.9, "resistivity_times_mean_free_path_along_best_axis_1e-16_ohm_m2": 6.68, "resistivity_times_mean_free_path_along_worst_axis_1e-16_ohm_m2": 8.25}, "structure": {"cell": {"a": 4.548, "b": 6.432, "c": 13.645}, "sites": [["Ta", "4g", 0, 0.2508, 0], ["Ta", "8l", 0, 0.2496, 0.333], ["W", "2b", 0, 0.5, 0.5], ["Mo", "2c", 0.5, 0.5, 0], ["Mo", "4i", 0, 0, 0.1661], ["Mo", "4j", 0.5, 0, 0.3331]], "relaxed_in": "r²SCAN", "starting_structure": "a calculated one from the Alexandria database"}, "ground_state": {"method": "r²SCAN", "program": "dft", "energy_above_hull_meV_per_atom": 3, "magnetic_order": "none"}, "notes_on_the_results": {"notes": ["The plasma frequency is 7.90 eV along b, 7.49 along c and 7.05 along a, with a root mean square of 7.49. On their own k-mesh, these sums have 0.60 states per eV and atom at the Fermi level.", "The resistivity times λ is 6.68 × 10⁻¹⁶ Ω m² along b, 7.29 along c and 8.25 along a, with a harmonic mean of 7.35."]}, "run_times": {"this_property": ["r²SCAN single point with band energies, 22 runs (12 atoms, 240 k-points): from 13 s (bands at 77 k-points) to 44 s (bands at 1,087 k-points) on 16 vCPUs (AMD EPYC), summing to 12 min.", "BoltzTraP2, band interpolation and Boltzmann transport, 4 runs (12 atoms, 14 bands): from 9 s (77 irreducible k-points) to 25 s (1,178 irreducible k-points) on 4 vCPUs (AMD EPYC), summing to 57 s.", "BoltzTraP2, band interpolation and Boltzmann transport, 2 runs (12 atoms, 14 bands): 43 s (3,306 irreducible k-points) and 6.0 min (9,786 irreducible k-points) on 32 vCPUs (AMD EPYC).", "Together these used 6.7 vCPU-hours."]}}